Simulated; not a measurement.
{"material": "Ba5Sn3", "space_group": "I4/mcm (140)", "method": "Plane-wave PAW DFT in our DFT code, on a perfect, fully ordered crystal, which may really be disordered, or stable only at another pressure or temperature. The main method, r²SCAN, relaxed it at 0 K within its space group, and searched its primitive cell for a lower electronic or magnetic state. Its Fermi surface is in r²SCAN, PBEsol, LAK (the meta-GGA of Lebeda, Aschebrock and Kümmel), HSE06 and r²SCAN with spin–orbit coupling, all from that structure and any moments, with no further search. Spin–orbit coupling is left out unless it's named. The interpolated bands were cut into sheets at a row of energies, for a thermal mean at 295 K, and Chambers's formula was summed over the electrons' semiclassical orbits on them, without magnetic breakdown. Except in any section on phonons, the scattering isn't calculated. Every state is assumed to have either the same mean free path λ or the same relaxation time, whose size then cancels from the weak-field Hall coefficient.", "definitions": "The Hall tensor R is that of E = (R B) × J, and is negative for electrons. Its mean is a third of its trace. The Hall density is 1/|eR|, from that mean, and counts the carriers only for a single round pocket. ρλ is the resistivity times an equal path, and its mean is that of the mean conductivity. The Hall mobility is the size of the mean R over the mean resistivity, so in an anisotropic metal it mixes directions. It's left out where the anisotropy is extreme, or puts it above the mobility for every choice of axes. The ballistic conductance is per area of the named plane. x lies along a, y in the plane of a and b, and z at right angles to both.", "tests": "Our tests, as shares of a Hall tensor's largest component (or of 0.5e-10 m³/C, if that is more), for assumed scattering: in the main method, finer meshes and sheets moved about 4,000 metals' tensors at 0 K by a median 0.3%, about one in 100 by over 10%, and the worst by 56%. Our own sum over the triangles stands in for the orbits where the usual sheets failed, where ρλ differs over tenfold between directions, or where the tensors at 0 and 295 K lie very far apart. In PBEsol, VASP with BoltzTraP2 repeated 131 cells of up to 8 atoms within a median 2.5% for equal paths and 5% for equal times, though a tenth were over about 20% off, and the worst 73%. The finer settings moved the mean transverse magnetoresistance at 100 T nm by a median 0.3% of itself and up to 20%, where it's over 0.001%. HSE06's k-mesh is twice as coarse as the others', and neither it nor the phonons' meshes were tested.", "lab_check": "Our Hall coefficients missed their lab check, which was fixed beforehand for equal paths. In 15 nonmagnetic compounds at room temperature, two of them silicides and none an aluminide, the main method's differed from the measured ones by a median 59%, with one sign wrong, and 5 of 14 elements' signs were wrong too. For equal times the compounds' differed by 57%, with no sign wrong. With the phonons' own scattering they differed by 39%, with no sign wrong, in the 14 that gave a value. Most of the measurements are of films or were read off figures, and three doubtful ones were left out. Other studies of three of our worst misses, which we looked for only afterwards, differ from those used by up to tenfold and lie nearer to ours, so these figures may overstate our errors up to twofold.", "series": ["The Ba–Sn system: Hall coefficients"], "doubts": ["Some of these results are doubtful; see the notes after them."], "with_the_phonons'_scattering": "Its phonons weren't calculated, so its stability is unchecked too.", "Hall_coefficient_at_295_K_for_assumed_scattering_1e-10_m3_C": {"r²SCAN": {"equal_mean_free_paths": {"field along a": -121.0, "field along c": 182.0, "mean": -20.2}, "equal_relaxation_times": {"field along a": -110.0, "field along c": 199.0, "mean": -6.9}}, "PBEsol": {"equal_mean_free_paths": {"field along a": -69.9, "field along c": 65.3, "mean": -24.8}, "equal_relaxation_times": {"field along a": -54.4, "field along c": 86.9, "mean": -7.33}}, "LAK": {"equal_mean_free_paths": {"field along a": -126.0, "field along c": 163.0, "mean": -29.9}, "equal_relaxation_times": {"field along a": -101.0, "field along c": 208.0, "mean": 2.03}}, "HSE06": {"equal_mean_free_paths": {"field along a": -202.0, "field along c": 401.0, "mean": -0.914}, "equal_relaxation_times": {"field along a": -266.0, "field along c": 277.0, "mean": -84.7}}, "r²SCAN with spin–orbit coupling": {"equal_mean_free_paths": {"field along a": -123.0, "field along c": 175.0, "mean": -23.9}, "equal_relaxation_times": {"field along a": -114.0, "field along c": 192.0, "mean": -11.8}}}, "its_mean_for_equal_paths": {"sign": "All 5 methods with a value have it negative, though they share that assumption.", "range_across_methods_1e-10_m3_C": 29.0, "as_percent_of_their_mean_size": 150.0, "equal_times_give_the_opposite_sign_in": ["LAK"]}, "from_that_mean": {"r²SCAN": {"sign": "as of electrons", "Hall_density_1e22_per_cm3": 0.309, "Hall_density_per_atom": 0.136, "Hall_mobility_for_each_nm_of_path_cm2_V_s": 1.09}, "PBEsol": {"sign": "as of electrons", "Hall_density_1e22_per_cm3": 0.252, "Hall_density_per_atom": 0.111, "Hall_mobility_for_each_nm_of_path_cm2_V_s": 2.34}, "r²SCAN with spin–orbit coupling": {"sign": "as of electrons", "Hall_density_1e22_per_cm3": 0.261, "Hall_density_per_atom": 0.115, "Hall_mobility_for_each_nm_of_path_cm2_V_s": 1.31}}, "by_band_in_r²SCAN_for_equal_paths": {"about": "The bands near the Fermi level, upwards in energy, but for those with next to no part. Two that a screw axis sticks together on a face of the zone count as one.", "bands": [{"percent_of_the_conductivity": 19.4, "part_of_the_mean_Hall_coefficient_1e-10_m3_C": 42.9}, {"percent_of_the_conductivity": 38.7, "part_of_the_mean_Hall_coefficient_1e-10_m3_C": 50.7}, {"percent_of_the_conductivity": 32.1, "part_of_the_mean_Hall_coefficient_1e-10_m3_C": -84.3}, {"percent_of_the_conductivity": 9.8, "part_of_the_mean_Hall_coefficient_1e-10_m3_C": -29.4}]}, "magnetoresistance": {"about": "The rise of the resistivity in a field, in % and to no finer than 0.001, for equal paths. It depends only on the field times the path. A mean is over fields and currents along x, y and z. These values have no lab check.", "transverse_mean": {"r²SCAN": {"100 T nm": 2.3, "1000 T nm": 110.0}, "PBEsol": {"100 T nm": 2.0, "1000 T nm": 80.0}, "LAK": {"100 T nm": 2.7, "1000 T nm": 120.0}, "HSE06": {"100 T nm": 2.9, "1000 T nm": 140.0}, "r²SCAN with spin–orbit coupling": {"100 T nm": 2.2, "1000 T nm": 110.0}}, "longitudinal_mean": {"r²SCAN": {"100 T nm": 0.2, "1000 T nm": 2.6}, "PBEsol": {"100 T nm": 0.35, "1000 T nm": 5.2}, "LAK": {"100 T nm": 0.25, "1000 T nm": 3.0}, "HSE06": {"100 T nm": 0.17, "1000 T nm": 2.1}, "r²SCAN with spin–orbit coupling": {"100 T nm": 0.16, "1000 T nm": 2.4}}, "in_r²SCAN_at_100_T_nm": {"field along x": {"current along x": 0.16, "current along y": 0.59, "current along z": 2.1}, "field along y": {"current along x": 0.59, "current along y": 0.16, "current along z": 2.1}, "field along z": {"current along x": 4.3, "current along y": 4.3, "current along z": 0.28}}}, "Fermi_surface": {"r²SCAN": {"rho_lambda_1e-16_ohm_m2": {"along a": 147.0, "along c": 388.0, "mean": 185.0}, "mean_speed_1e5_m_s": 2.61, "ballistic_conductance_1e15_S_m2": {"(001)": 0.0212, "(100)": 0.0452, "(110)": 0.0468, "(101)": 0.0426, "(111)": 0.045}}, "PBEsol": {"rho_lambda_1e-16_ohm_m2": {"along a": 82.9, "along c": 240.0, "mean": 106.0}, "mean_speed_1e5_m_s": 3.04, "ballistic_conductance_1e15_S_m2": {"(001)": 0.0358, "(100)": 0.0798, "(110)": 0.0822, "(101)": 0.0751, "(111)": 0.0789}}, "LAK": {"rho_lambda_1e-16_ohm_m2": {"along a": 142.0, "along c": 432.0, "mean": 183.0}, "mean_speed_1e5_m_s": 2.49, "ballistic_conductance_1e15_S_m2": {"(001)": 0.0198, "(100)": 0.0468, "(110)": 0.048, "(101)": 0.0437, "(111)": 0.0461}}, "HSE06": {"rho_lambda_1e-16_ohm_m2": {"along a": 247.0, "along c": 578.0, "mean": 305.0}, "mean_speed_1e5_m_s": 2.77, "ballistic_conductance_1e15_S_m2": {"(001)": 0.0138, "(100)": 0.0271, "(110)": 0.0281, "(101)": 0.0257, "(111)": 0.0272}}, "r²SCAN with spin–orbit coupling": {"rho_lambda_1e-16_ohm_m2": {"along a": 144.0, "along c": 390.0, "mean": 183.0}, "mean_speed_1e5_m_s": 2.55, "ballistic_conductance_1e15_S_m2": {"(001)": 0.0211, "(100)": 0.046, "(110)": 0.0476, "(101)": 0.0433, "(111)": 0.0458}}}, "at_0_K": {"Hall_coefficient_1e-10_m3_C": {"r²SCAN": {"equal_mean_free_paths": {"field along a": -125.0, "field along c": 267.0, "mean": 5.58}, "equal_relaxation_times": {"field along a": -133.0, "field along c": 255.0, "mean": -3.53}}, "PBEsol": {"equal_mean_free_paths": {"field along a": -76.4, "field along c": 68.8, "mean": -28.0}, "equal_relaxation_times": {"field along a": -59.0, "field along c": 94.7, "mean": -7.76}}, "LAK": {"equal_mean_free_paths": {"field along a": -138.0, "field along c": 242.0, "mean": -11.2}, "equal_relaxation_times": {"field along a": -124.0, "field along c": 271.0, "mean": 7.55}}, "HSE06": {"equal_mean_free_paths": {"field along a": -166.0, "field along c": 566.0, "mean": 78.3}, "equal_relaxation_times": {"field along a": -314.0, "field along c": 359.0, "mean": -89.7}}, "r²SCAN with spin–orbit coupling": {"equal_mean_free_paths": {"field along a": -145.0, "field along c": 278.0, "mean": -3.74}, "equal_relaxation_times": {"field along a": -138.0, "field along c": 246.0, "mean": -10.4}}}, "largest_change_of_a_component_with_finer_meshes_and_sheets_in_r²SCAN": {"equal_mean_free_paths": {"1e-10_m3_C": 0.94, "percent_of_the_largest_component": 0.4}, "equal_relaxation_times": {"1e-10_m3_C": 0.67, "percent_of_the_largest_component": 0.3}}}, "copper_calculated_likewise": {"Hall_coefficient_at_295_K_1e-10_m3_C": {"with_the_phonons'_scattering": {"r²SCAN": -0.399, "PBEsol": -0.389, "RPBE": -0.477}, "equal_mean_free_paths": {"r²SCAN": -0.357, "PBEsol": -0.358, "LAK": -0.35, "HSE06": -0.375}, "equal_relaxation_times": {"r²SCAN": -0.452, "PBEsol": -0.453, "LAK": -0.444, "HSE06": -0.472}}, "transverse_magnetoresistance_at_100_T_nm_percent": {"r²SCAN": 0.027, "PBEsol": 0.027, "LAK": 0.027, "HSE06": 0.028}}, "structure_in_r²SCAN": {"conventional_cell": {"lengths_A": [9.0634, 9.0634, 17.1942], "angles_deg": [90.0, 90.0, 90.0]}, "primitive_vectors_A": [[-4.5317, 4.5317, 8.5971], [4.5317, -4.5317, 8.5971], [4.5317, 4.5317, -8.5971]], "fractional_sites": [["Ba", 0.0, 0.0, 0.0], ["Ba", 0.5, 0.5, 0.0], ["Ba", 0.822, 0.322, 0.8611], ["Ba", 0.4609, 0.9609, 0.1389], ["Ba", 0.322, 0.4609, 0.5], ["Ba", 0.9609, 0.822, 0.5], ["Ba", 0.0391, 0.178, 0.5], ["Ba", 0.678, 0.5391, 0.5], ["Ba", 0.5391, 0.0391, 0.8611], ["Ba", 0.178, 0.678, 0.1389], ["Sn", 0.25, 0.25, 0.0], ["Sn", 0.75, 0.75, 0.0], ["Sn", 0.8857, 0.3857, 0.2714], ["Sn", 0.1143, 0.6143, 0.7286], ["Sn", 0.3857, 0.1143, 0.5], ["Sn", 0.6143, 0.8857, 0.5]]}, "notes_on_the_results": {"doubts": ["In r²SCAN, LAK, HSE06 and r²SCAN with spin–orbit coupling its Fermi surface is small, so a slight shift of its bands or slight doping could change these values greatly.", "In r²SCAN its bands' parts of the mean Hall coefficient for equal paths nearly cancel, so unequal scattering could change even its sign.", "In r²SCAN its ρλ differs 2.6-fold between directions, so a polycrystal's Hall coefficient can lie far from this mean."]}, "run_times": ["r²SCAN relaxation of the crystal, with a search for lower electronic states, in our DFT code (16 atoms): 1,259 s on 32 vCPUs (AMD EPYC).", "r²SCAN Fermi sheets at 295 K, with their orbits in a magnetic field, in our DFT code (16 atoms): 88 s on 16 vCPUs (AMD EPYC).", "r²SCAN Fermi sheets at 0 K, with their orbits in a magnetic field, in our DFT code, 2 runs (16 atoms): 41 to 162 s each on 16 vCPUs (Intel Xeon).", "PBEsol Fermi sheets at 295 K, with their orbits in a magnetic field, in our DFT code (16 atoms): 306 s on 16 vCPUs (Intel Xeon).", "PBEsol Fermi sheets at 0 K, with their orbits in a magnetic field, in our DFT code (16 atoms): 130 s on 16 vCPUs (Intel Xeon).", "LAK Fermi sheets at 295 K, with their orbits in a magnetic field, in our DFT code (16 atoms): 140 s on 16 vCPUs (AMD EPYC).", "LAK Fermi sheets at 0 K, with their orbits in a magnetic field, in our DFT code (16 atoms): 84 s on 16 vCPUs (Intel Xeon).", "HSE06 Fermi sheets at 295 K, with their orbits in a magnetic field, in our DFT code (16 atoms): 143 s on 16 vCPUs (AMD EPYC).", "HSE06 Fermi sheets at 0 K, with their orbits in a magnetic field, in our DFT code (16 atoms): 138 s on 16 vCPUs (AMD EPYC).", "r²SCAN with spin–orbit coupling Fermi sheets at 295 K, with their orbits in a magnetic field, in our DFT code (16 atoms): 389 s on 16 vCPUs (Intel Xeon).", "r²SCAN with spin–orbit coupling Fermi sheets at 0 K, with their orbits in a magnetic field, in our DFT code (16 atoms): 252 s on 16 vCPUs (Intel Xeon)."]}